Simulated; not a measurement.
{"formula": "C11H12OS2", "space_group": "P-1", "property": "band gap", "method": {"name": "HSE06, without phonons or spin–orbit coupling, but for the values that name the coupling", "program": "dft", "known_error": ""}, "notes": ["HSE06's band edges were sought on its k-mesh, at points where the ground state's bands lie at or near their edges, and where its own levels pointed to a narrower gap. So a place that symmetry doesn't fix is usually taken from those bands, and is only rough.", "Coordinates of k are in the reciprocal axes of the conventional cell."], "structure": {"cell": {"a": 6.447, "b": 8.16, "c": 10.342, "alpha": 68.89, "beta": 87.64, "gamma": 79.12}, "sites": [["C", "2i", 0.0356, 0.1679, 0.1273], ["C", "2i", 0.1973, 0.6885, 0.2933], ["C", "2i", 0.2167, 0.3194, 0.2793], ["C", "2i", 0.2318, 0.5219, 0.4148], ["C", "2i", 0.2479, 0.3484, 0.4118], ["C", "2i", 0.2426, 0.1421, 0.0544], ["C", "2i", 0.253, 0.5439, 0.5413], ["C", "2i", 0.2937, 0.2027, 0.5352], ["C", "2i", 0.294, 0.3978, 0.6639], ["C", "2i", 0.3171, 0.2269, 0.66], ["C", "2i", 0.3783, 0.281, 0.041], ["H", "2i", 0.0607, 0.7009, 0.9284], ["H", "2i", 0.0563, 0.9322, 0.8714], ["H", "2i", 0.1294, 0.4416, 0.2032], ["H", "2i", 0.1873, 0.8087, 0.3213], ["H", "2i", 0.2005, 0.1527, 0.9497], ["H", "2i", 0.2383, 0.6782, 0.5424], ["H", "2i", 0.3101, 0.068, 0.5349], ["H", "2i", 0.3122, 0.4186, 0.7603], ["H", "2i", 0.2913, 0.4165, 0.9856], ["H", "2i", 0.3323, 0.0073, 0.1067], ["H", "2i", 0.3547, 0.1094, 0.7535], ["H", "2i", 0.4798, 0.7383, 0.0173], ["O", "2i", 0.1832, 0.7046, 0.1718], ["S", "2i", 0.0649, 0.1433, 0.3075], ["S", "2i", 0.4743, 0.2759, 0.2054]], "relaxed_in": "r²SCAN+rVV10", "starting_structure": "a measured one from the Crystallography Open Database"}, "values": {"band_gap_eV": 3.12, "gap_type": "indirect", "valence_top_at": "Γ", "conduction_bottom_at": "near k = (0.28, 0.31, −0.32)", "least_direct_gap_eV": 3.18, "least_direct_gap_at": "near k = (0.16, 0.01, 0.46)", "band_gap_with_spin_orbit_eV": 3.12}, "ground_state": {"method": "r²SCAN+rVV10", "program": "dft", "energy_above_hull_meV_per_atom": 158, "band_gap_eV": 2.15, "magnetic_order": "none"}, "notes_on_the_results": {"notes": ["Spin–orbit coupling doesn't change the gap in r²SCAN on this structure, and so is taken not to change HSE06's.", "The remaining notes are on the crystal's structure and ground state.", "Its volume ends 6% smaller than in the measured structure from which it began. The calculation leaves out thermal and zero-point expansion."]}, "run_times": {"this_property": ["HSE06 single point with band energies (52 atoms, 24 k-points, bands at 6 k-points): 32 s on 32 vCPUs (Intel Xeon).", "r²SCAN single point, 2 runs (52 atoms): 4 s (24 k-points) and 19 s (96 k-points) on 16 vCPUs.", "r²SCAN single point with band energies, 3 runs (52 atoms, 24 k-points): from 12 s (bands at 15 k-points) to 37 s (bands at 91 k-points) on 16 vCPUs (Intel Xeon), summing to 68 s.", "r²SCAN+SOC single point with band energies (52 atoms, 24 k-points, with a search for the band edges over many further k-points): 18 s on 16 vCPUs (AMD EPYC).", "Together these used 46 vCPU-minutes.", "Of these, the runs added for a study of the band edges with spin–orbit coupling (methods run: r²SCAN, r²SCAN+SOC) used 29 vCPU-minutes.", "A calculation may also rest on runs that weren't added for it."]}}